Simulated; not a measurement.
{"property": "core-level binding energies and their shifts (XPS)", "surface": "bare cubic TaN(100), distorted", "species": "Pt(MeCp)Me3 (trimethyl(methylcyclopentadienyl)platinum), adsorbed whole. Its Pt is bonded to 1 Ta of the surface; 2 of its C are each bonded to 1 Ta of the surface; 1 of its H is bonded to 1 Ta of the surface. Within the adsorbate 3 Pt–C bonds opened.", "slab": "The slab was cut from the bulk crystal, with 3 atomic layers. The lowest is held at the bulk's places. The best arrangements from annealing with the learned potential PET-MAD-S were at most 0.01 eV lower in DFT. Here its cell has 48 Ta, 48 N, Pt, 9 C and 16 H in all, on 1.54 nm², which makes 0.65 of the added species per nm². Real cubic TaN has vacancies. This perfect, thin slab distorts, which lifts one top N in four and lowers the energy by about 0.17 eV for each top Ta. That pattern is this cell's, not a measured one, and an adsorbate can change it. The clean face is metastable, as a rearranged form of a slab of 64 atoms lies about 0.9 eV lower in r²SCAN+rVV10.", "definition": "A binding energy is the energy that takes one electron out of that atom's core shell, with the other electrons relaxed and the nuclei held, as in the main line of an X-ray photoelectron spectrum (XPS). It counts from the Fermi level. For a shift from a gas, the clean face's work function is added. A shift is this line less the other, so that a positive one is a higher binding energy. Its initial-state part is the change in the depth of the shell's Kohn–Sham level without a hole, and its final-state part is the rest, which is negative where the hole is better screened. Satellites, multiplets and vibrations are left out.", "method": "Plane-wave PAW DFT in VASP 6.6.1, in r²SCAN, RPBE and PBEsol, all on that one structure, with a cutoff of 450 eV, real-space projectors, Gaussian smearing of 0.15 eV, a Γ-centred 3×3 mesh, and the Coulomb kernel cut off across the vacuum. The PAW files are Ta_pv, N_GW, Pt, C and H. Each energy is the difference of two self-consistent total energies, with and without the hole (ΔSCF). The hole is spherical and has no spin, and the rest of the core is frozen. The runs have no spin. The electron goes to the Fermi level. Our own classical correction, for a charge and its mirror image with the calculated dipole, takes out the repulsion of the hole's periodic images. Charges are Bader's, from critic2, and count the hole's own. They're only a rough guide to a shift, since a hole makes its atom's basin swell, and the border between two atoms of one element moves easily. So a species' gain of Bader electrons overstates what the hole draws from the slab, most of all where its atom is bonded to the surface. A bond here is a distance within about 0.4 Å of the sum of two covalent radii.", "scale": "The calculation gives only differences, so each functional is made to match one measured line of each element, which no shift depends on: Pt 4f7/2 at 71.07 eV from the Fermi level in platinum (as given by NIST Technical Note 1289); C 1s at 290.84 eV in CH4 gas (as given by Wang and Chong, 2025); Ta 4f7/2 at 21.6 eV from the Fermi level in tantalum (as given by the X-Ray Data Booklet); N 1s at 405.52 eV in NH3 gas (as given by Jana and Herbert, 2023).", "known_errors": "Our lab check was on faces of metals, clean and with atoms or small molecules. r²SCAN missed 19 measured shifts of the substrate's own top atoms by 0.07 eV on average, or 20% of their mean size (RPBE by 0.06 eV and PBEsol by 0.06 eV), and by 0.1 at most, and had the right sign in 15 of the 15 of 0.2 eV or more. It missed 34 binding energies by 0.20 eV on average, or 0.05% (RPBE by 0.26 eV and PBEsol by 0.27 eV), and by 0.7 at most. In a change of those from one species or surface to another it missed by 0.29 eV, or 23% of the changes' mean size. That met our own marks. It had no case like this one, with such a species on this sort of substrate, so these values' errors may be larger. A transition metal's own line in a compound is less sure: r²SCAN missed 6 measured shifts of Ti, Cr, Fe and Co between gases by 0.45 eV on average, or 18% (HSE06 by 0.30 eV). The scale of Pt and Ta is set in a metallic crystal, and carries over to other materials less well. On such scales r²SCAN's binding energies of gases were off from measurements by -0.1 to +0.1 eV for Sn, -1.2 to -0.3 eV for Ti, -1.1 to -0.3 eV for Cr, +0.3 to +0.4 eV for Fe and +0.2 to +0.9 eV for Co (at most 0.3%), and no other element was tested. A distance between such a line and another element's has that error too, and shifts between like compounds should be surer. On the molecules by which we chose the PAW files, r²SCAN's shifts differed on average from those of all-electron PySCF, whose whole core relaxes, by 0.03 eV for Pt (2%; 3 molecules; 0.05 eV in the final-state part alone), 0.05 eV for C (1%; 10 molecules; 0.03 eV in the final-state part alone), 0.19 eV for Ta (6%; 3 molecules; 0.07 eV in the final-state part alone) and 0.04 eV for N (1%; 8 molecules; 0.02 eV in the final-state part alone). In tests on Al, Cu or Ru, a line moved by 0.02 eV on average and 0.07 at most with the holes twice as far apart, at the same coverage (6 holes, in PBEsol); by 0.01 eV on average and 0.02 at most with a finer k-mesh (6 holes, in PBEsol); by 0.04 eV on average and 0.14 at most with a cutoff of 600 eV and exact projectors (6 holes, in r²SCAN). At the top of a tall species the holes' distance moved one by 0.11 eV. No thicker slab of a metal was tested. No shift of a surface species from a free molecule was checked against measurements, and such a one also has the error of the face's vacuum level. The lines are for this coverage, and include the field of the species in the other cells. In three PBEsol tests outside metals, a quarter of the coverage moved a line by 0.14 to 0.37 eV, or 14 to 27% of the species' change to the vacuum level. A line also depends on its structure: bonds 0.02 Å shorter moved one molecule's Hf 4f by 0.22 eV.", "doubts_on_the_structure": ["It counts as whole, but has 3 Pt–C bonds stretched by over 18%, and so has gone part of the way to a reaction."], "substrate": {"about": "Its own lines are of a hole in a supercell of 128 atoms of the bulk crystal, at the slab's calculated lattice. The scales' crystals have lattices of their own, so even a pure metal's line can differ a little from the one that sets its scale.", "doubt": "Ta's levels in the clean slab's middle lie 0.8 eV higher than the bulk's, from the Fermi level in r²SCAN. So the slab is probably too thin, or too distorted, and its lines and shifts may be off by as much.", "binding_energy_eV": {"Ta 4f7/2": {"r²SCAN": 24.02, "RPBE": 23.92, "PBEsol": 23.89}, "N 1s": {"r²SCAN": 398.42, "RPBE": 398.45, "PBEsol": 398.64}}, "clean_face's_work_function_eV": {"r²SCAN": 3.28, "RPBE": 3.18, "PBEsol": 3.49}, "work_function_with_the_species_in_r²SCAN_eV": 3.27}, "lines": [{"line": "Pt 4f7/2", "atom": "Pt1", "which_is": "Pt in Pt(MeCp)Me3, bonded to 4 C, and to Ta of the surface", "atoms_like_it_with_itself": 1, "bond_lengths_ang": {"C": [2.03, 2.12, 2.12, 2.4], "surface Ta": [2.65]}, "height_over_the_clean_face's_outermost_heavy_atom_ang": 2.1, "binding_energy_eV": {"r²SCAN": 73.12, "RPBE": 72.88, "PBEsol": 72.74}, "shifts": [{"from": "free Pt(MeCp)Me3's Pt bonded to 8 C", "eV": {"r²SCAN": -2.6, "RPBE": -2.66, "PBEsol": -2.47}, "initial-state_part_in_r²SCAN_eV": -0.43, "final-state_part_in_r²SCAN_eV": -2.17}], "in_r²SCAN": {"bader_charge_without_and_with_the_hole_e": [0.18, 0.24], "species'_gain_of_bader_electrons_with_the_hole": 0.62, "correction_for_the_hole's_images_already_included_eV": -0.01}}, {"line": "C 1s", "atom": "C2", "which_is": "C in Pt(MeCp)Me3, bonded to H and 2 C, and to Ta of the surface", "atoms_like_it_with_itself": 1, "bond_lengths_ang": {"H": [1.1], "C": [1.46, 1.46], "surface Ta": [2.32]}, "height_over_the_clean_face's_outermost_heavy_atom_ang": 1.7, "binding_energy_eV": {"r²SCAN": 284.15, "RPBE": 284.15, "PBEsol": 284.19}, "shifts": [{"from": "free Pt(MeCp)Me3's C bonded to H, 2 C and Pt (the one at 290.27 eV in r²SCAN, 1.41, 1.43 and 2.33 Å from its heavy neighbours)", "eV": {"r²SCAN": -2.83, "RPBE": -2.87, "PBEsol": -2.7}, "initial-state_part_in_r²SCAN_eV": -1.07, "final-state_part_in_r²SCAN_eV": -1.76}], "in_r²SCAN": {"bader_charge_without_and_with_the_hole_e": [-0.23, -1.24], "species'_gain_of_bader_electrons_with_the_hole": 0.54, "correction_for_the_hole's_images_already_included_eV": -0.02}}, {"line": "C 1s", "atom": "C3", "which_is": "C in Pt(MeCp)Me3, bonded to 3 H and Pt, and to Ta of the surface", "atoms_like_it_with_itself": 1, "bond_lengths_ang": {"H": [1.09, 1.1, 1.12], "Pt": [2.12], "surface Ta": [2.77]}, "height_over_the_clean_face's_outermost_heavy_atom_ang": 2.0, "binding_energy_eV": {"r²SCAN": 284.05, "RPBE": 284.04, "PBEsol": 284.03}, "shifts": [{"from": "free Pt(MeCp)Me3's C bonded to 3 H and Pt", "eV": {"r²SCAN": -1.94, "RPBE": -2.03, "PBEsol": -1.85}, "initial-state_part_in_r²SCAN_eV": 0.05, "final-state_part_in_r²SCAN_eV": -1.99}], "in_r²SCAN": {"bader_charge_without_and_with_the_hole_e": [-0.23, -1.1], "species'_gain_of_bader_electrons_with_the_hole": 0.44, "correction_for_the_hole's_images_already_included_eV": -0.02}}, {"line": "C 1s", "atom": "C4", "which_is": "C in Pt(MeCp)Me3, bonded to 3 H and Pt", "atoms_like_it_with_itself": 1, "bond_lengths_ang": {"H": [1.09, 1.1, 1.11], "Pt": [2.12]}, "height_over_the_clean_face's_outermost_heavy_atom_ang": 2.4, "binding_energy_eV": {"r²SCAN": 283.89, "RPBE": 283.86, "PBEsol": 283.84}, "shifts": [{"from": "free Pt(MeCp)Me3's C bonded to 3 H and Pt", "eV": {"r²SCAN": -2.08, "RPBE": -2.18, "PBEsol": -2.03}, "initial-state_part_in_r²SCAN_eV": -0.13, "final-state_part_in_r²SCAN_eV": -1.95}], "in_r²SCAN": {"bader_charge_without_and_with_the_hole_e": [-0.11, -1.08], "species'_gain_of_bader_electrons_with_the_hole": 0.45, "correction_for_the_hole's_images_already_included_eV": -0.03}}, {"line": "C 1s", "atom": "C5", "which_is": "C in Pt(MeCp)Me3, bonded to 3 H and Pt", "atoms_like_it_with_itself": 1, "bond_lengths_ang": {"H": [1.1, 1.1, 1.1], "Pt": [2.03]}, "height_over_the_clean_face's_outermost_heavy_atom_ang": 2.0, "binding_energy_eV": {"r²SCAN": 284.63, "RPBE": 284.61, "PBEsol": 284.58}, "shifts": [{"from": "free Pt(MeCp)Me3's C bonded to 3 H and Pt", "eV": {"r²SCAN": -1.4, "RPBE": -1.5, "PBEsol": -1.35}, "initial-state_part_in_r²SCAN_eV": 0.6, "final-state_part_in_r²SCAN_eV": -2.0}], "in_r²SCAN": {"bader_charge_without_and_with_the_hole_e": [-0.16, -1.05], "species'_gain_of_bader_electrons_with_the_hole": 0.48, "correction_for_the_hole's_images_already_included_eV": -0.02}}, {"line": "C 1s", "atom": "C6", "which_is": "C in Pt(MeCp)Me3, bonded to H, 2 C and Pt", "atoms_like_it_with_itself": 1, "bond_lengths_ang": {"H": [1.09], "C": [1.4, 1.45], "Pt": [2.4]}, "height_over_the_clean_face's_outermost_heavy_atom_ang": 3.4, "binding_energy_eV": {"r²SCAN": 284.92, "RPBE": 284.87, "PBEsol": 284.9}, "shifts": [{"from": "free Pt(MeCp)Me3's C bonded to H, 2 C and Pt (the one at 290.01 eV in r²SCAN, 1.42, 1.43 and 2.33 Å from its heavy neighbours)", "eV": {"r²SCAN": -1.81, "RPBE": -1.9, "PBEsol": -1.75}, "initial-state_part_in_r²SCAN_eV": -0.08, "final-state_part_in_r²SCAN_eV": -1.73}], "in_r²SCAN": {"bader_charge_without_and_with_the_hole_e": [-0.2, -1.24], "species'_gain_of_bader_electrons_with_the_hole": 0.66, "correction_for_the_hole's_images_already_included_eV": -0.03}}, {"line": "C 1s", "atom": "C7", "which_is": "C in Pt(MeCp)Me3, bonded to H and 2 C", "atoms_like_it_with_itself": 1, "bond_lengths_ang": {"H": [1.08], "C": [1.37, 1.46]}, "height_over_the_clean_face's_outermost_heavy_atom_ang": 2.1, "binding_energy_eV": {"r²SCAN": 284.33, "RPBE": 284.27, "PBEsol": 284.32}, "shifts": [{"from": "free Pt(MeCp)Me3's C bonded to H, 2 C and Pt (the one at 289.97 eV in r²SCAN, 1.43, 1.43 and 2.33 Å from its heavy neighbours)", "eV": {"r²SCAN": -2.36, "RPBE": -2.46, "PBEsol": -2.29}, "initial-state_part_in_r²SCAN_eV": -0.51, "final-state_part_in_r²SCAN_eV": -1.85}], "in_r²SCAN": {"bader_charge_without_and_with_the_hole_e": [-0.03, -1.25], "species'_gain_of_bader_electrons_with_the_hole": 0.62, "correction_for_the_hole's_images_already_included_eV": -0.02}}, {"line": "C 1s", "atom": "C8", "which_is": "C in Pt(MeCp)Me3, bonded to H and 2 C", "atoms_like_it_with_itself": 1, "bond_lengths_ang": {"H": [1.08], "C": [1.4, 1.46]}, "height_over_the_clean_face's_outermost_heavy_atom_ang": 2.5, "binding_energy_eV": {"r²SCAN": 284.6, "RPBE": 284.54, "PBEsol": 284.6}, "shifts": [{"from": "free Pt(MeCp)Me3's C bonded to H, 2 C and Pt (the one at 290.20 eV in r²SCAN, 1.41, 1.43 and 2.33 Å from its heavy neighbours)", "eV": {"r²SCAN": -2.32, "RPBE": -2.41, "PBEsol": -2.23}, "initial-state_part_in_r²SCAN_eV": -0.26, "final-state_part_in_r²SCAN_eV": -2.06}], "in_r²SCAN": {"bader_charge_without_and_with_the_hole_e": [-0.07, -1.24], "species'_gain_of_bader_electrons_with_the_hole": 0.65, "correction_for_the_hole's_images_already_included_eV": -0.02}}, {"line": "C 1s", "atom": "C9", "which_is": "C in Pt(MeCp)Me3, bonded to 3 C", "atoms_like_it_with_itself": 1, "bond_lengths_ang": {"C": [1.37, 1.45, 1.49]}, "height_over_the_clean_face's_outermost_heavy_atom_ang": 3.1, "binding_energy_eV": {"r²SCAN": 284.65, "RPBE": 284.56, "PBEsol": 284.63}, "shifts": [{"from": "free Pt(MeCp)Me3's C bonded to 3 C and Pt", "eV": {"r²SCAN": -2.61, "RPBE": -2.71, "PBEsol": -2.56}, "initial-state_part_in_r²SCAN_eV": -0.79, "final-state_part_in_r²SCAN_eV": -1.82}], "in_r²SCAN": {"bader_charge_without_and_with_the_hole_e": [-0.07, -1.21], "species'_gain_of_bader_electrons_with_the_hole": 0.64, "correction_for_the_hole's_images_already_included_eV": -0.03}}, {"line": "C 1s", "atom": "C10", "which_is": "C in Pt(MeCp)Me3, bonded to 3 H and C", "atoms_like_it_with_itself": 1, "bond_lengths_ang": {"H": [1.09, 1.09, 1.09], "C": [1.49]}, "height_over_the_clean_face's_outermost_heavy_atom_ang": 3.8, "doubt": "With a hole in every cell the work function is under 2 eV, so the species probably draws too many electrons. In one such test, putting the holes twice as far apart cut those by 30%, and the line by 0.11 eV.", "binding_energy_eV": {"r²SCAN": 285.82, "RPBE": 285.8, "PBEsol": 285.67}, "shifts": [{"from": "free Pt(MeCp)Me3's C bonded to 3 H and C", "eV": {"r²SCAN": -1.71, "RPBE": -1.75, "PBEsol": -1.65}, "initial-state_part_in_r²SCAN_eV": -0.29, "final-state_part_in_r²SCAN_eV": -1.42}], "in_r²SCAN": {"bader_charge_without_and_with_the_hole_e": [0.02, -1.13], "species'_gain_of_bader_electrons_with_the_hole": 0.43, "correction_for_the_hole's_images_already_included_eV": -0.13}}, {"line": "Ta 4f7/2", "atom": "Ta11", "which_is": "surface Ta bonded to 5 N and H, and to C of the species", "atoms_like_it_with_itself": 1, "bond_lengths_ang": {"N": [2.16, 2.18, 2.21, 2.24, 2.28], "H": [2.26], "species C": [2.77]}, "height_over_the_clean_face's_outermost_heavy_atom_ang": -0.7, "binding_energy_eV": {"r²SCAN": 24.04, "RPBE": 23.9, "PBEsol": 23.87}, "shifts": [{"from": "the substrate's own line", "eV": {"r²SCAN": 0.01, "RPBE": -0.02, "PBEsol": -0.02}, "initial-state_part_in_r²SCAN_eV": -0.04, "final-state_part_in_r²SCAN_eV": 0.05}], "in_r²SCAN": {"bader_charge_without_and_with_the_hole_e": [1.89, 1.39], "correction_for_the_hole's_images_already_included_eV": 0.0}}, {"line": "Ta 4f7/2", "atom": "Ta12", "which_is": "surface Ta bonded to 5 N, and to Pt of the species", "atoms_like_it_with_itself": 1, "bond_lengths_ang": {"N": [2.14, 2.19, 2.27, 2.28, 2.31], "species Pt": [2.65]}, "height_over_the_clean_face's_outermost_heavy_atom_ang": -0.5, "binding_energy_eV": {"r²SCAN": 24.1, "RPBE": 23.94, "PBEsol": 23.92}, "shifts": [{"from": "the substrate's own line", "eV": {"r²SCAN": 0.08, "RPBE": 0.03, "PBEsol": 0.02}, "initial-state_part_in_r²SCAN_eV": 0.05, "final-state_part_in_r²SCAN_eV": 0.03}], "in_r²SCAN": {"bader_charge_without_and_with_the_hole_e": [1.97, 1.46], "correction_for_the_hole's_images_already_included_eV": 0.0}}, {"line": "Ta 4f7/2", "atom": "Ta13", "which_is": "surface Ta bonded to 5 N, and to C of the species", "atoms_like_it_with_itself": 1, "bond_lengths_ang": {"N": [2.17, 2.21, 2.22, 2.24, 2.29], "species C": [2.32]}, "height_over_the_clean_face's_outermost_heavy_atom_ang": -0.6, "binding_energy_eV": {"r²SCAN": 23.99, "RPBE": 23.82, "PBEsol": 23.78}, "shifts": [{"from": "the substrate's own line", "eV": {"r²SCAN": -0.03, "RPBE": -0.1, "PBEsol": -0.11}, "initial-state_part_in_r²SCAN_eV": -0.11, "final-state_part_in_r²SCAN_eV": 0.08}], "in_r²SCAN": {"bader_charge_without_and_with_the_hole_e": [2.0, 1.48], "correction_for_the_hole's_images_already_included_eV": 0.0}}], "agreement_of_the_functionals": {"shifts_whose_sign_they_agree_on": 10, "shifts_whose_sign_they_disagree_on": 0, "other_shifts_within_0.1_eV_of_zero_in_one_or_more": 3, "their_mean_span": "0.14 eV, or 8% of the shifts' mean size"}, "clean_face's_top_atoms'_binding_energies_in_r²SCAN_eV": ["Ta bonded to 5 N, 0.7 Å deep: 23.85"], "structure": {"about": "In Å, with z along the outward normal. The atoms with lines are numbered, and the rest of the species and the slab's nearest atoms follow.", "cell_ang": [[12.409, 0.0, 0.0], [0.0, 12.409, 0.0], [0.0, 0.0, 20.0]], "atoms": ["Pt1 0.00 0.00 0.00", "C2 -0.07 3.50 -0.40", "C3 -2.11 -0.10 -0.13", "C4 2.10 -0.08 0.30", "C5 0.03 -2.03 -0.07", "C6 -0.54 1.96 1.27", "C7 -1.46 3.64 0.04", "C8 0.48 2.45 0.44", "C9 -1.75 2.72 1.01", "C10 -3.04 2.58 1.74", "Ta11 -2.95 0.16 -2.76", "Ta12 0.34 0.15 -2.63", "Ta13 0.21 3.31 -2.70", "H -2.14 4.42 -0.28", "H -2.88 2.51 2.82", "H -3.60 1.69 1.44", "H -3.68 3.44 1.55", "H -0.40 1.33 2.14", "H 1.53 2.29 0.57", "H 0.53 4.42 -0.39", "H 0.95 -2.44 -0.52", "H -0.88 -2.47 -0.52", "H 0.06 -2.38 0.97", "H 2.37 0.27 1.31", "H 2.67 0.59 -0.38", "H 2.50 -1.09 0.19", "H -2.45 -1.03 -0.60", "H -2.61 -0.09 0.85", "H -2.54 0.80 -0.63", "N 1.72 1.77 -2.42", "N -2.85 -0.01 -4.91", "N -4.38 -1.42 -2.30", "N 1.87 -1.41 -2.54", "N -4.48 1.73 -2.43", "N -1.33 4.89 -2.68", "N -1.35 1.73 -2.70", "N 1.82 4.85 -2.50", "N 0.24 0.35 -4.88", "N -1.31 -1.42 -2.77", "N 0.26 3.06 -4.97", "Ta 0.35 -2.99 -2.78", "Ta 3.24 0.27 -2.77", "N 1.79 -4.49 -2.06", "Ta -3.00 3.34 -2.76", "Ta -4.26 1.72 -4.78", "Ta -5.86 0.07 -2.78", "Ta -1.10 4.78 -4.85", "N -4.42 4.83 -2.09", "Ta 1.62 4.81 -4.80", "Ta 1.62 -1.39 -4.80", "Ta -4.52 -1.37 -4.76", "N -1.36 -4.49 -2.64", "Ta -2.97 -2.96 -2.83"]}, "run_times": ["the ground state of a slab in VASP, in PBEsol and then RPBE and then r²SCAN (122 atoms): 3,122 s on 16 vCPUs (Intel Xeon).", "a core hole of a slab in VASP, in PBEsol and then RPBE and then r²SCAN, 13 runs (122 atoms): 1,731 to 4,010 s each on 16 vCPUs (AMD EPYC, Intel Xeon)."]}